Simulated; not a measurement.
{"formula": "LaMgAuAl2", "space_group": "Imm2", "property": "Bader charges", "method": {"name": "r²SCAN, with Bader's analysis of the density", "program": "our DFT code", "known_error": "In our tests on over 100 crystals, our DFT code's and VASP's mean charges of an element differed by 0.01 e in the median, and by about 0.3 e at most, in perchlorates, where our DFT code's match a calculation with all the electrons."}, "notes": ["Sites are numbered by element in the order of the structure's list, and are given only where an element's atoms differ by 0.05 e or more.", "A Bader charge is not an oxidation state: in a salt it's usually smaller, and in an alloy it also counts how the atoms share the space.", "Our own script averages the atoms' charges, and gives any maximum of the density on a bond between two like atoms of a non-metal or metalloid to those atoms.", "Electrons between the atoms, as in an electride, count as an atom's unless the density has a maximum there.", "The values leave out spin–orbit coupling."], "values": {"mean_charges_e": {"La": 1.47, "Mg": 1.49, "Au": -2.76, "Al": -0.1}, "charges_of_unlike_sites_e": {"Al1": -0.7, "Al2": 0.5}, "mean_basin_volumes_Å3": {"La": 24.0, "Mg": 6.7, "Au": 37.3, "Al": 21.3}}, "structure": {"cell": {"a": 4.403, "b": 4.453, "c": 11.286}, "sites": [["La", "2a", 0, 0, 0], ["Mg", "2b", 0, 0.5, 0.2544], ["Au", "2a", 0, 0, 0.6252], ["Al", "2a", 0, 0, 0.4023], ["Al", "2b", 0, 0.5, 0.7538]], "relaxed_in": "r²SCAN", "starting_structure": "a calculated one from the Alexandria database"}, "ground_state": {"method": "r²SCAN", "program": "our DFT code", "energy_above_hull_meV_per_atom": 26, "magnetic_order": "none"}, "run_times": {"this_property": ["Our DFT code, r²SCAN single point with Bader charges (5 atoms, 864 k-points): 31 s on 4 vCPUs (Intel Xeon)."]}}